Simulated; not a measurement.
{"formula": "Sc2Zn3Al3", "space_group": "Amm2", "property": "Bader charges", "method": {"name": "r²SCAN, with Bader's analysis of the density", "program": "our DFT code", "known_error": "In our tests on over 100 crystals, our DFT code's and VASP's mean charges of an element differed by 0.01 e in the median, and by about 0.3 e at most, in perchlorates, where our DFT code's match a calculation with all the electrons."}, "notes": ["Sites are numbered by element in the order of the structure's list, and are given only where an element's atoms differ by 0.05 e or more.", "A Bader charge is not an oxidation state: in a salt it's usually smaller, and in an alloy it also counts how the atoms share the space.", "Our own script averages the atoms' charges, and gives any maximum of the density on a bond between two like atoms of a non-metal or metalloid to those atoms.", "Electrons between the atoms, as in an electride, count as an atom's unless the density has a maximum there."], "caution": "The crystal's structure or ground state is in some doubt; see the notes after the results.", "values": {"mean_charges_e": {"Sc": 1.37, "Zn": -0.68, "Al": -0.24}, "charges_of_unlike_sites_e": {"Al1": -0.29, "Al2": -0.21}, "mean_basin_volumes_Å3": {"Sc": 11.6, "Zn": 18.6, "Al": 17.9}}, "structure": {"cell": {"a": 4.55, "b": 5.805, "c": 10.047}, "sites": [["Sc", "2a", 0, 0, 0], ["Sc", "2b", 0.5, 0, 0.3391], ["Zn", "2a", 0, 0, 0.5105], ["Zn", "4e", 0.5, 0.244, 0.5903], ["Al", "2b", 0.5, 0, 0.8281], ["Al", "4d", 0, 0.2404, 0.7465]], "relaxed_in": "r²SCAN", "starting_structure": "a calculated one from the Open Quantum Materials Database"}, "ground_state": {"method": "r²SCAN", "program": "our DFT code", "energy_above_hull_meV_per_atom": 52, "magnetic_order": "none"}, "notes_on_the_results": {"notes": ["The remaining notes are on the crystal's structure and ground state.", "Another structure of this formula, one from Alexandria in space group Pmmm, lies 25 meV per atom below the crystal."]}, "run_times": {"this_property": ["Our DFT code, r²SCAN single point with Bader charges (8 atoms, 720 k-points): 31 s on 16 vCPUs (Intel Xeon)."]}}